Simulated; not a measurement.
{"formula": "Sr2ZrRuO6", "space_group": "Fm-3m", "property": "magnetic ground state among collinear orders", "method": {"name": "r²SCAN", "program": "dft", "known_error": "On oxides and halides that come out as metals without a U in our tests, it told rightly whether a magnet has a net moment or is an antiferromagnet in 25 of 44, and gave moments to 32 of 38 that have no magnetic order. Its competing phases and elements may have used any of our builds. Put on one zero, their energies agreed within 0.13 meV per atom in nine of ten, but about one magnetic run in fifty ended in another state."}, "notes": ["The moments are spins alone, and a site's is that within a sphere whose radius is about 0.4 of its atom's shortest bond. That holds only a third to three quarters of a 4d or 5d ion's spin.", "Without a U, r²SCAN can turn an insulating oxide or halide with moments into a metal.", "r²SCAN can give a metal moments that are too large, or that the real one lacks, and can choose the wrong order."], "caution": "Some of these results are doubtful; see the notes after them.", "values": {"magnetic_order": "ferromagnetic", "kind_of_order_is_decided_in_this_method": true, "net_moment_μB_per_formula_unit": 2.0, "magnetisation_T": 0.18, "site_moments_μB": {"Ru": 1.13, "O": 0.08}, "spin_polarisation_at_fermi_level_percent": -100, "whole_band_gap_of_the_insulating_spin_eV": 2.81, "list_of_orders": [{"order": "parallel spins", "energy_meV_per_magnetic_atom": 0}, {"order": "spins opposed in 1/4 of the Ru–Ru pairs at 5.70 Å", "energy_meV_per_magnetic_atom": 34}, {"order": "spins opposed in half of the Ru–Ru pairs at 5.70 Å", "energy_meV_per_magnetic_atom": 73}, {"order": "spins opposed in 2/3 of the Ru–Ru pairs at 5.70 Å", "energy_meV_per_magnetic_atom": 130}]}, "structure": {"cell": {"a": 8.061}, "sites": [["Sr", "8c", 0.25, 0.25, 0.25], ["Zr", "4a", 0, 0, 0], ["Ru", "4b", 0.5, 0.5, 0.5], ["O", "24e", 0.2557, 0, 0]], "relaxed_in": "r²SCAN", "starting_structure": "a calculated one from the Alexandria database"}, "ground_state": {"method": "r²SCAN", "program": "dft", "energy_above_hull_meV_per_atom": 10}, "notes_on_the_results": {"notes": ["By their coarse meshes of k-points, the list's energies can be several meV off.", "The polarisation is averaged over about 0.1 eV, and is negative since it favours the minority spin.", "This is the lowest state found from nine collinear starts. The list's distances and energies, per Ru, are from rougher runs with fewer k-points, on the structure relaxed from parallel spins. With the two compared states relaxed and with the full k-points, the best other state of short period (spins opposed in half of the pairs at 5.70 Å) lies 65 meV per Ru higher. An order that turns over less often, as with two layers up and two down, or unevenly, as with one spin in four, lies closer to parallel spins, at +33 meV per Ru with the full k-points, but isn't counted as the best other state. The list leaves out the state without moments, which lies at +453.", "The Ru ions lie on a symmetry axis and, by a rough count from the net moment, may have their d level partly filled. Uniform strains that split it led to no clearly lower state, but no run started from a Jahn–Teller distortion that alternates from ion to ion. So r²SCAN could have missed a gap that needs such a distortion, or an order of the orbitals or charges.", "It is a half-metal, with its gap in the majority spin.", "The ground state leaves out spin–orbit coupling, which is strong on Ru, and can change or remove the moments, and with them the order and any gap."]}}